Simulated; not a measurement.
{"formula": "Rb2NaCrF6", "space_group": "Fm-3m", "property": "phonon spectrum", "method": {"name": "harmonic phonons by finite displacements in r²SCAN+U", "program": "The DFT code for the forces and phonopy 4.13 for the interpolation, with our own scripts for the force constants and sums", "known_error": "In our tests of r²SCAN on magnetic insulators, mostly with a U, the highest optical frequency at Γ, without any longitudinal shift, was typically 1% from the measured one and at worst 35% (17 crystals), and the entropy, which lacks the spins' part, up to 22% too low (4)."}, "notes": ["The force constants are from frozen waves at 8 distinct wavevectors, on a superlattice that is at least 23 Å across.", "The LO–TO splitting is from Born charges and ε∞ found by perturbation theory with PBEsol+U, on the crystal as relaxed in PBEsol+U, with a U of 2.8 eV on Cr, so the longitudinal modes and the highest frequency are less sure than the rest.", "The optical frequencies at Γ are without the shift of the longitudinal modes.", "The sums over the modes are given whether or not the crystal survives to each temperature, and leave out anharmonicity, thermal expansion and the spins' part.", "An instability between the calculated wavevectors could be missed, as could a weak one to a uniform strain.", "The Debye temperature is that of a Debye spectrum with the same mean frequency, and can lie far from the usual one, which rests on the sound waves.", "The dispersion's lines are in the reciprocal axes of the conventional cell, and run from Γ up to the wave that doubles the primitive cell. At ζ = 0 the longitudinal modes have their shift for that direction.", "The remaining notes are on the crystal's structure and ground state.", "In our tests on five chlorides and bromides, the gap in r²SCAN with a U was up to 1.5 eV too narrow. We have tested no fluoride, whose gap may be several eV too narrow.", "r²SCAN+U can choose the wrong magnetic order, or give one to a crystal that really has none."], "caution": "The crystal's structure or ground state is in some doubt; see the notes after the results.", "values": {"has_imaginary_modes": false, "highest_frequency_cm-1": 580, "optical_frequencies_at_gamma_cm-1": [94, 94, 94, 98, 98, 98, 114, 114, 114, 203, 203, 203, 216, 216, 216, 257, 257, 257, 300, 300, 300, 430, 430, 515, 515, 515, 536], "highest_longitudinal_frequency_at_gamma_cm-1": 578, "frequencies_at_zone_boundary_cm-1": {"L": [69, 69, 82, 82, 93, 96, 112, 120, 120, 122, 122, 146, 197, 210, 211, 211, 214, 214, 249, 249, 286, 289, 289, 311, 442, 442, 504, 504, 534, 579], "X": [78, 78, 80, 87, 87, 102, 105, 105, 115, 134, 134, 139, 201, 201, 201, 210, 220, 220, 240, 240, 277, 301, 301, 320, 430, 473, 517, 517, 530, 536]}, "dispersion_cm-1": {"(ζ, 0, 0)": {"ζ = 0": [0, 0, 0, 94, 94, 94, 98, 98, 98, 114, 114, 136, 203, 203, 203, 216, 216, 253, 257, 257, 257, 300, 300, 304, 430, 430, 515, 515, 536, 578], "ζ = 1/2": [49, 49, 80, 88, 92, 92, 100, 110, 110, 117, 117, 154, 204, 204, 207, 216, 216, 220, 250, 250, 267, 300, 300, 309, 430, 447, 516, 516, 534, 565], "ζ = 1": [78, 78, 80, 87, 87, 102, 105, 105, 115, 134, 134, 139, 201, 201, 201, 210, 220, 220, 240, 240, 277, 301, 301, 320, 430, 473, 517, 517, 530, 536]}, "(ζ, ζ, 0)": {"ζ = 0": [0, 0, 0, 94, 94, 94, 98, 98, 98, 114, 114, 136, 203, 203, 203, 216, 216, 253, 257, 257, 257, 300, 300, 304, 430, 430, 515, 515, 536, 578], "ζ = 1/2": [65, 66, 84, 87, 93, 96, 114, 114, 115, 120, 125, 141, 199, 207, 208, 211, 215, 220, 249, 259, 262, 289, 307, 309, 441, 442, 504, 520, 533, 566], "ζ = 1": [78, 78, 80, 87, 87, 102, 105, 105, 115, 134, 134, 139, 201, 201, 201, 210, 220, 220, 240, 240, 277, 301, 301, 320, 430, 473, 517, 517, 530, 536]}, "(ζ, ζ, ζ)": {"ζ = 0": [0, 0, 0, 94, 94, 94, 98, 98, 98, 114, 114, 136, 203, 203, 203, 216, 216, 253, 257, 257, 257, 300, 300, 304, 430, 430, 515, 515, 536, 578], "ζ = 1/4": [44, 44, 73, 91, 91, 92, 105, 109, 109, 119, 119, 134, 200, 208, 208, 215, 215, 233, 253, 253, 274, 294, 294, 308, 436, 436, 509, 509, 535, 580], "ζ = 1/2": [69, 69, 82, 82, 93, 96, 112, 120, 120, 122, 122, 146, 197, 210, 211, 211, 214, 214, 249, 249, 286, 289, 289, 311, 442, 442, 504, 504, 534, 579]}}, "density_of_states": {"bin_width_cm-1": 40, "percent_of_modes": [0, 7, 23, 10, 2, 18, 10, 10, 0, 0, 3, 3, 6, 6, 2]}, "mean_frequency_cm-1": 238, "mean_frequency_by_element_cm-1": {"Rb": 90, "Na": 212, "Cr": 343, "F": 275}, "debye_temperature_of_the_mean_frequency_K": 458, "widest_gap_cm-1": 110, "branch_groups": [{"branches": 12, "range_cm-1": [0, 155], "kinetic_energy_percent": {"Rb": 49, "F": 41}}, {"branches": 12, "range_cm-1": [197, 320], "kinetic_energy_percent": {"F": 71, "Na": 23}}, {"branches": 2, "range_cm-1": [430, 473], "kinetic_energy_percent": {"F": 98}}, {"branches": 4, "range_cm-1": [504, 580], "kinetic_energy_percent": {"F": 66, "Cr": 34}}], "zero_point_energy_meV_per_atom": 44.4, "vibrational_free_energy_meV_per_atom": {"50 K": 44, "100 K": 41, "200 K": 26, "298 K": 1, "600 K": -115, "1000 K": -327}, "vibrational_entropy_J_per_K_mol_atoms": {"50 K": 2.7, "100 K": 9.0, "200 K": 20.1, "298 K": 28.3, "600 K": 44.4, "1000 K": 56.9}, "isochoric_heat_capacity_J_per_K_mol_atoms": {"50 K": 5.8, "100 K": 12.5, "200 K": 19.1, "298 K": 21.8, "600 K": 24.0, "1000 K": 24.6}, "isochoric_specific_heat_at_298_K_J_per_g_K": 0.605, "mean_on_site_force_constant_N_per_m": {"Rb": 45, "Na": 64, "Cr": 464, "F": 108}, "rms_displacement_along_one_axis_at_298_K_Å": {"Rb": 0.115, "Na": 0.102, "Cr": 0.081, "F": 0.119}, "rms_displacement_along_one_axis_at_0_K_Å": {"Rb": 0.048, "Na": 0.061, "Cr": 0.04, "F": 0.067}}, "structure": {"cell": {"a": 8.398}, "sites": [["Rb", "8c", 0.25, 0.25, 0.25], ["Na", "4a", 0, 0, 0], ["Cr", "4b", 0.5, 0.5, 0.5], ["F", "24e", 0.2712, 0, 0]], "relaxed_in": "r²SCAN+U (U = 1 eV on Cr)", "starting_structure": "a measured one from the Crystallography Open Database"}, "ground_state": {"method": "r²SCAN+U", "program": "dft", "energy_above_hull_meV_per_atom": 0, "magnetic_order": "ferromagnetic", "kind_of_order_is_decided_in_this_method": false}, "notes_on_the_results": {"notes": ["The zone's boundary is listed only where a wave doubles the cell. The softest mode there has 69% of its kinetic energy on Rb, 21% on F and 11% on Cr, and moves the atoms mostly across the wavevector. Rb moves furthest.", "The forces are those of its calculated ferromagnetic order at 0 K.", "The remaining notes are on the crystal's structure and ground state.", "The magnetic order is undecided, since the lowest states are too close to rank with confidence.", "The gap depends on the order: in r²SCAN+U and on the same k-points, another state, with opposed spins and no net moment, has a gap that is 0.07 eV wider."]}, "run_times": {"this_property": ["r²SCAN+U single point, 5 runs (10 atoms, 4×4×4 k-mesh, spin-polarised): 9 to 27 s each on 4 vCPUs (AMD EPYC), summing to 1.7 min.", "r²SCAN+U single point, 33 runs (spin-polarised): from 9 s (20 atoms, 32 k-points) to 35 s (40 atoms, 16 k-points) on 16 vCPUs (AMD EPYC), summing to 14 min.", "PBEsol+U single point, 2 runs (10 atoms, spin-polarised): 5 s (4×4×4 k-mesh) and 8 s (7×7×7 k-mesh) on 4 vCPUs (AMD EPYC).", "PBEsol+U relaxation (10 atoms, 4×4×4 k-mesh, spin-polarised, 5 steps): 10 s on 4 vCPUs (AMD EPYC).", "PBEsol+U single point with band energies, 3 runs (10 atoms, 7×7×7 k-mesh, spin-polarised): from 9 s (bands at 33 k-points) to 11 s (bands at 11 k-points) on 4 vCPUs (AMD EPYC), summing to 29 s.", "PBEsol+U DFPT permittivity and Born charges with their ground state (10 atoms, 4×4×4 k-mesh, further k-points of its own for the field's response, spin-polarised): 25 s on 4 vCPUs (AMD EPYC).", "phonopy, phonon spectrum and thermal properties from given force constants (10 atoms): 3 s on 4 vCPUs (Intel Xeon).", "phonopy, phonon density of states from given force constants (10 atoms): 3 s on 4 vCPUs (Intel Xeon).", "phonopy, phonon dispersion from given force constants (10 atoms): 2 s on 4 vCPUs (Intel Xeon).", "Together these used 3.8 vCPU-hours."]}}